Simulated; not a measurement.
{"formula": "Sr2GeF8", "space_group": "C2/m", "property": "refractive index and optical absorption", "method": {"name": "r²SCAN by independent particles, moved to HSE06's gap, without excitons, local fields, phonons or spin–orbit coupling", "program": "dft", "known_error": "In our tests on 54 crystals with direct gaps over 1.2 eV, it missed the refractive index measured below the gap by 3% on average, while Abbe numbers were about a quarter too high, and absorption near the edge was often only half the measured."}, "notes": ["The onsets rest on HSE06's gap, which is too narrow in such halides, and leave out excitons, which lower a real edge and so take back part of that error. In our tests on five, that gap lay from 1.5 eV under the measured edge of absorption to 0.3 above it.", "The remaining notes are on the crystal's structure and ground state.", "The gap of a halide in r²SCAN is typically 25 to 35% too narrow, by our tests."], "values": {"refractive_index_at_long_wavelengths": 1.43, "electronic_permittivity": 2.06, "refractive_index_at_589_nm": 1.44, "refractive_index_at_589_nm_by_polarisation": {"along b": 1.43, "along c": 1.44, "perpendicular to the bc plane": 1.45}, "birefringence_at_long_wavelengths": 0.021, "birefringence_at_589_nm": 0.022, "abbe_number": 110, "onset_of_direct_absorption_at_1_per_μm_eV": 7.99, "onset_above_band_gap_eV": 0.28, "onset_of_direct_absorption_at_10_per_μm_eV": 9.75, "direct_absorption_at_589_nm_per_μm": 0, "efficiency_of_an_ideal_solar_cell_0.5_μm_thick_by_direct_absorption_percent": 0.0}, "structure": {"cell": {"a": 9.854, "b": 7.479, "c": 4.677, "beta": 109.62}, "sites": [["Sr", "4i", 0.336, 0, 0.644], ["Ge", "2a", 0, 0, 0], ["F", "4i", 0.111, 0, 0.7727], ["F", "4i", 0.4069, 0, 0.1931], ["F", "8j", 0.1172, 0.1695, 0.242]], "relaxed_in": "r²SCAN", "starting_structure": "a calculated one from the Alexandria database"}, "ground_state": {"method": "r²SCAN", "program": "dft", "energy_above_hull_meV_per_atom": 22, "magnetic_order": "none"}, "notes_on_the_results": {"notes": ["Every transition is moved up by 1.41 eV, which makes the least direct gap 7.71 eV, as in HSE06. That is also its band gap.", "The transition across r²SCAN's least direct gap, at Γ, is weak: its Kane energy 2|p|²/m is 0.24 eV, as a mean over polarisations. The first transition at that point whose mean Kane energy is 1 eV or more lies 1.15 eV higher.", "Some polarisation reaches 1 per μm at 7.89 eV, and at 8.60 eV all of them do, a spread of 0.70 eV. The first polarisation lies at 32° from c and the last at 3° from c, 28° apart.", "Up to 15 eV, the mean ε₂, smoothed, has peaks of 0.96 at 11.1 eV and 3.1 at 13.3 eV."]}, "run_times": {"this_property": ["HSE06 single point with band energies (11 atoms, 36 k-points, bands at 5 k-points): 16 s on 16 vCPUs (AMD EPYC).", "r²SCAN single point with independent-particle optics, 2 runs (11 atoms, 120 k-points): 16 s (1 k-point for the optics, 34 empty bands) and 2.9 min (48 empty bands) on 4 vCPUs (AMD EPYC).", "Together these used 17 vCPU-minutes."]}}